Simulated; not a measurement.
{"formula": "ZrV2Ga2", "space_group": "I4/mmm", "property": "plasma frequency and Fermi velocity", "method": {"name": "r²SCAN", "program": "The DFT code and BoltzTraP2 26.3.1", "known_error": "In our tests on 28 metals, its plasma frequencies missed the measured ones by 13% in the median and were mostly too high, most of all in the magnets Fe and FeSn, at 1.7 and 2.6 times the measured."}, "notes": ["BoltzTraP2 interpolated the bands from 244 irreducible k-points. The sums over the Fermi surface are at 300 K, without spin–orbit coupling. The plasma frequency is Drude's, unscreened. All electrons are taken to have one mean free path λ, which isn't calculated. Correlations that make electrons heavier are left out.", "These are the figures of the magnetic order that is given, and can change much with that order."], "caution": "The crystal's structure or ground state is in some doubt; see the notes after the results.", "values": {"plasma_frequency_eV": 3.71, "rms_fermi_velocity_1e5_m_per_s": 4.27, "resistivity_times_mean_free_path_1e-16_ohm_m2": 16.0, "lowest_plasma_frequency_eV": 3.15, "highest_plasma_frequency_eV": 3.96, "resistivity_times_mean_free_path_along_best_axis_1e-16_ohm_m2": 13.8, "resistivity_times_mean_free_path_along_worst_axis_1e-16_ohm_m2": 23.0}, "structure": {"cell": {"a": 3.705, "c": 11.886}, "sites": [["Zr", "2a", 0, 0, 0], ["V", "4d", 0, 0.5, 0.25], ["Ga", "4e", 0, 0, 0.3996]], "relaxed_in": "r²SCAN", "starting_structure": "a calculated one from the Alexandria database"}, "ground_state": {"method": "r²SCAN", "program": "dft", "energy_above_hull_meV_per_atom": 62, "magnetic_order": "antiferromagnetic"}, "notes_on_the_results": {"notes": ["The plasma frequency is 3.96 eV in the ab plane and 3.15 along c, with a root mean square of 3.71. On their own k-mesh, these sums have 0.47 states per eV and atom at the Fermi level.", "The resistivity times λ is 13.8 × 10⁻¹⁶ Ω m² in the ab plane and 23.0 along c, with a harmonic mean of 16.0.", "The remaining notes are on the crystal's structure and ground state.", "Only some starts reach its moments, and DFT often gives such a metal moments that the real one lacks, so this one's may not be real."]}, "run_times": {"this_property": ["r²SCAN single point with band energies (5 atoms, 1,125 k-points, bands at 100 k-points, spin-polarised): 27 s on 4 vCPUs (AMD EPYC).", "r²SCAN single point with band energies, 2 runs (5 atoms, 1,125 k-points, spin-polarised): 13 s (bands at 244 k-points) and 18 s (bands at 320 k-points) on 16 vCPUs (AMD EPYC).", "BoltzTraP2, band interpolation and Boltzmann transport, 2 runs (5 atoms, 6 bands): 5 s (100 irreducible k-points) and 5 s (244 irreducible k-points) on 4 vCPUs (AMD EPYC).", "Together these used 11 vCPU-minutes."]}}